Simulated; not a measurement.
{"material": "La₂Sn₅ on GaAs(001)", "family": "metallic compounds on III–V and II–VI semiconductors", "design": {"semiconductor": "GaAs", "face": "(001)", "contact": "La2Sn5"}, "name": "La₂Sn₅ on GaAs(001)", "semiconductor": "GaAs", "semiconductor_face": "(001)", "contact": "La2Sn5", "contact_structure": "relaxed from COD 1563209", "contact_space_group": "Cmmm", "spin": "none, so any magnetic order is left out", "terminating_element": null, "segregated_element": null, "method": "Periodic cells of alternating semiconductor and contact, each with two interfaces and its own orientation of the contact, which takes the strain. The learned potential PET-MAD chose each cell's endings and arrangement. Our DFT code then relaxed all but the semiconductor's middle in r²SCAN (PAW, 480 eV). A barrier joins r²SCAN's Fermi level to the bulk's HSE06 band edges through the electrostatic potential in that middle, with spin–orbit coupling in the valence edge. It and the interface energy are means of the cell's two interfaces. The interface energy is against the bulk semiconductor and the strained contact, whose strain energy is the learned potential's, at the chemical potentials given, which are in the middle of any range that is left free, and against the pure element for any added atoms. That with no reservoir has each cell at the potentials that favour it least, of those that the two crystals allow. A relaxation has settled once its forces are under 0.12 eV/Å and the next step promises under 0.03 eV, or once they are under 0.35 eV/Å and two steps have gained under 0.03 eV.", "check_against_measurements": {"summary": "This method failed its comparison with measurements on such contacts. Against 47 published barriers of cleanly laid contacts on III–V crystals, nearly all pure metals and two on an antimony-covered face, it was 0.30 eV off (root mean square), and 0.19 eV too low on average. The difference between two contacts on one crystal was 0.22 eV off, which is worse than the 0.17 eV of predicting none, though the difference between two semiconductors under one metal did beat that. These compounds, the ordered alloys and interface energies are unchecked. So these values are this method's, and aren't known to be a real contact's.", "properties": {}}, "notes": ["arsenic's chemical potential is against its layers as r²SCAN relaxed them, which lie much further apart than in grey arsenic", "every interface is clean and at 0 K; the search lets the outer 3 to 4 Å of each crystal mix, which for a reactive metal can take up most or all of the contact, as that may be only 11 Å thick", "the search is short and can miss the lowest arrangement, and the barriers have no image lowering or band bending", "the k-mesh is shifted to leave out the zone's centre, so states at a band's very edge aren't sampled; a negative barrier means that the Fermi level lies in the band, and its size is rough", "VASP supplied the band edges' small steps from the k-mesh to the true extrema, and the spin–orbit shift"], "caution": "Some of these results are doubtful; see the notes after them.", "electron_barrier_eV": 0.4, "hole_barrier_eV": 0.83, "hse06_band_gap_eV": 1.23, "interface_energy_J_per_m2": 0.3, "interface_energy_with_no_reservoir_J_per_m2": 1.21, "values_are": "means over the cells", "cells_without_a_result": 0, "barrier_standard_error_eV": 0.14, "barrier_standard_error_is": "from the 0.14 eV by which such a contact's cells usually scatter", "chemical_potentials_against_the_elements_eV": {"Ga": -0.45, "As": -0.45, "La": -1.29, "Sn": -0.51}, "cells": [{"contact_face": "(010)", "contact_strains_percent": [-3.4, -4.9], "area_angstrom2": 80.4, "formula": "As46Ga40La17Sn30", "electron_barrier_eV": 0.4, "hole_barrier_eV": 0.83, "interface_energy_J_per_m2": 0.3, "k_mesh": [4, 4, 1], "largest_force_eV_per_angstrom": 0.075, "relaxation_settled": true, "thickest_mixed_layer_angstrom": 2.6, "contact_atoms": 47, "contact_atoms_over_3.6_angstrom_from_the_semiconductors": 32, "structure_from_the_learned_potential": {"lattice_angstrom": [[4.01, 8.019, 0.0], [-8.019, 4.01, 0.0], [0.905, 0.97, 42.437]], "species": ["Sn", "Sn", "Sn", "Sn", "Sn", "Sn", "Sn", "Sn", "La", "Sn", "Sn", "La", "La", "La", "Sn", "As", "La", "As", "As", "As", "As", "Ga", "Ga", "Ga", "Ga", "Ga", "As", "As", "As", "As", "As", "Ga", "Ga", "Ga", "Ga", "Ga", "As", "As", "As", "As", "As", "Ga", "Ga", "Ga", "Ga", "Ga", "As", "As", "As", "As", "As", "Ga", "Ga", "Ga", "Ga", "Ga", "As", "As", "As", "As", "As", "Ga", "Ga", "Ga", "Ga", "Ga", "As", "As", "As", "As", "As", "Ga", "Ga", "Ga", "Ga", "Ga", "As", "As", "As", "As", "As", "Ga", "Ga", "Ga", "Ga", "Ga", "As", "As", "As", "As", "As", "Ga", "Ga", "Ga", "Ga", "Ga", "As", "As", "As", "As", "As", "La", "La", "La", "La", "Sn", "As", "Sn", "Sn", "Sn", "Sn", "Sn", "Sn", "La", "La", "La", "La", "Sn", "Sn", "Sn", "Sn", "Sn", "Sn", "Sn", "Sn", "Sn", "Sn", "Sn", "Sn", "La", "La", "La", "La"], "cartesian_positions_angstrom": [[-2.13, 7.884, -20.219], [-0.419, 1.143, -19.727], [-3.416, 5.844, -18.37], [2.618, 7.988, -17.207], [-1.677, 9.511, -16.369], [-2.433, 4.853, -15.676], [-4.629, 6.778, -15.474], [1.375, 5.971, -15.037], [-0.071, 2.703, -15.248], [0.88, 9.13, -15.083], [-3.752, 11.072, -14.883], [-4.812, 3.958, -13.487], [-1.703, 7.449, -13.411], [-5.601, 8.092, -12.564], [-1.09, 3.593, -12.27], [-7.179, 5.62, -12.221], [2.239, 8.148, -12.222], [-3.659, 5.936, -11.499], [-0.326, 9.713, -11.531], [-3.897, 10.05, -11.327], [0.062, 5.878, -11.326], [-5.75, 5.883, -10.128], [-2.318, 2.324, -10.115], [-1.914, 6.042, -9.812], [2.129, 5.958, -9.807], [-2.019, 9.957, -9.824], [2.019, 8.152, -8.669], [-6.006, 7.884, -8.569], [-5.967, 4.02, -8.541], [-2.073, 4.041, -8.428], [-1.995, 8.005, -8.404], [-0.006, 0.03, -7.179], [0.058, 8.026, -7.109], [0.004, 3.945, -7.108], [-4.033, 8.005, -7.065], [-4.05, 4.033, -7.018], [-4.002, 1.996, -5.666], [-4.02, 6.029, -5.634], [-4.025, 10.056, -5.711], [0.0, 1.966, -5.677], [0.024, 5.991, -5.716], [2.005, 6.015, -4.253], [-2.005, 2.005, -4.253], [-2.005, 6.015, -4.253], [-2.005, 10.024, -4.253], [-6.015, 6.015, -4.253], [2.005, 8.019, -2.835], [-2.005, 4.01, -2.835], [-2.005, 8.019, -2.835], [-6.015, 4.01, -2.835], [2.005, 4.01, -2.835], [-4.01, 8.019, -1.418], [4.01, 8.019, -1.418], [0.0, 4.01, -1.418], [0.0, 8.019, -1.418], [-4.01, 4.01, -1.418], [-4.01, 10.024, 0.0], [0.0, 2.005, 0.0], [0.0, 6.015, 0.0], [-4.01, 2.005, 0.0], [-4.01, 6.015, 0.0], [-2.005, 6.015, 1.418], [-2.005, 10.024, 1.418], [-6.015, 6.015, 1.418], [2.005, 6.015, 1.418], [-2.005, 2.005, 1.418], [-2.005, 8.019, 2.835], [-6.015, 4.01, 2.835], [2.005, 4.01, 2.835], [2.005, 8.019, 2.835], [-2.005, 4.01, 2.835], [0.0, 4.01, 4.253], [0.0, 8.019, 4.253], [-4.01, 4.01, 4.253], [-4.01, 8.019, 4.253], [0.0, 0.0, 4.253], [0.004, 6.011, 5.677], [-3.999, 2.002, 5.681], [-4.024, 6.018, 5.67], [-4.026, 10.023, 5.677], [-0.003, 2.006, 5.683], [2.002, 6.032, 7.108], [-6.029, 6.017, 7.09], [-2.005, 2.009, 7.128], [-2.016, 6.005, 7.08], [-2.0, 10.034, 7.073], [1.988, 4.01, 8.504], [2.034, 8.017, 8.555], [-6.008, 4.011, 8.509], [-2.081, 4.029, 8.539], [-1.993, 8.025, 8.469], [-3.988, 7.993, 9.875], [-0.004, 8.032, 9.921], [-0.058, 4.046, 9.872], [-7.944, 3.993, 9.949], [-4.104, 4.023, 10.008], [-4.031, 1.973, 11.469], [-4.003, 9.935, 11.418], [0.003, 2.052, 11.386], [-4.005, 6.086, 11.493], [-0.038, 6.041, 11.51], [-2.008, 8.194, 12.797], [-2.121, 4.01, 12.613], [2.171, 8.009, 12.602], [-6.064, 7.952, 12.534], [-7.71, 2.56, 14.916], [-1.547, 2.015, 14.872], [-4.439, 7.689, 15.542], [1.435, 5.911, 15.228], [0.218, 8.505, 15.336], [-2.092, 6.0, 15.438], [-6.914, 4.426, 17.032], [-3.862, 3.576, 15.488], [2.152, 7.636, 18.176], [-1.796, 9.5, 17.608], [0.115, 3.468, 16.824], [-4.228, 5.46, 18.248], [3.27, 4.672, 18.323], [-0.776, 6.408, 18.001], [2.408, 6.481, 21.582], [-2.581, 7.34, 20.211], [0.819, 4.526, 19.878], [-2.754, 2.641, 18.314], [-7.48, 4.44, 20.113], [-2.695, 4.325, 20.884], [6.567, 7.69, 21.983], [1.578, 9.311, 21.416], [3.18, 3.518, 22.121], [1.035, 4.756, 23.795], [4.297, 5.88, 24.444], [0.526, 7.699, 24.743], [2.736, 1.56, 24.896], [-2.11, 3.58, 24.008]]}, "structure_relaxed_in_r2scan": {"lattice_angstrom": [[4.01, 8.019, 0.0], [-8.019, 4.01, 0.0], [0.968, 0.878, 42.486]], "species": ["Sn", "Sn", "Sn", "Sn", "Sn", "Sn", "Sn", "Sn", "La", "Sn", "Sn", "La", "La", "La", "Sn", "As", "La", "As", "As", "As", "As", "Ga", "Ga", "Ga", "Ga", "Ga", "As", "As", "As", "As", "As", "Ga", "Ga", "Ga", "Ga", "Ga", "As", "As", "As", "As", "As", "Ga", "Ga", "Ga", "Ga", "Ga", "As", "As", "As", "As", "As", "Ga", "Ga", "Ga", "Ga", "Ga", "As", "As", "As", "As", "As", "Ga", "Ga", "Ga", "Ga", "Ga", "As", "As", "As", "As", "As", "Ga", "Ga", "Ga", "Ga", "Ga", "As", "As", "As", "As", "As", "Ga", "Ga", "Ga", "Ga", "Ga", "As", "As", "As", "As", "As", "Ga", "Ga", "Ga", "Ga", "Ga", "As", "As", "As", "As", "As", "La", "La", "La", "La", "Sn", "As", "Sn", "Sn", "Sn", "Sn", "Sn", "Sn", "La", "La", "La", "La", "Sn", "Sn", "Sn", "Sn", "Sn", "Sn", "Sn", "Sn", "Sn", "Sn", "Sn", "Sn", "La", "La", "La", "La"], "cartesian_positions_angstrom": [[-2.447, 7.854, -20.4], [-0.285, 1.332, -20.636], [-3.334, 5.89, -18.174], [2.686, 8.038, -17.12], [-1.435, 9.824, -16.625], [-1.956, 4.995, -15.634], [-4.513, 6.647, -15.53], [1.005, 5.898, -15.25], [0.047, 2.353, -15.014], [0.875, 9.056, -15.07], [-3.604, 10.884, -14.866], [-4.523, 3.956, -13.611], [-1.748, 7.697, -13.454], [-5.565, 8.191, -12.786], [-1.032, 3.51, -12.156], [-7.081, 5.583, -12.166], [2.22, 8.179, -12.18], [-3.67, 6.017, -11.504], [-0.301, 9.774, -11.49], [-3.956, 10.007, -11.27], [0.069, 5.892, -11.372], [-5.724, 5.917, -10.113], [-2.287, 2.279, -10.021], [-1.902, 6.082, -9.857], [2.085, 5.905, -9.786], [-2.029, 9.998, -9.834], [1.998, 8.11, -8.622], [-6.023, 7.87, -8.515], [-5.979, 4.04, -8.529], [-2.071, 4.084, -8.423], [-2.0, 8.03, -8.414], [-0.008, 0.032, -7.163], [0.037, 8.03, -7.093], [-0.01, 3.957, -7.086], [-4.031, 7.999, -7.062], [-4.055, 4.038, -7.023], [-4.004, 2.004, -5.66], [-4.02, 6.028, -5.626], [-4.019, 10.048, -5.705], [-0.007, 1.979, -5.664], [0.016, 6.0, -5.693], [2.005, 6.015, -4.253], [-2.005, 2.005, -4.253], [-2.005, 6.015, -4.253], [-2.005, 10.024, -4.253], [-6.015, 6.015, -4.253], [2.005, 8.019, -2.835], [-2.005, 4.01, -2.835], [-2.005, 8.019, -2.835], [-6.015, 4.01, -2.835], [2.005, 4.01, -2.835], [-4.01, 8.019, -1.418], [4.01, 8.019, -1.418], [0.0, 4.01, -1.418], [0.0, 8.019, -1.418], [-4.01, 4.01, -1.418], [-4.01, 10.024, 0.0], [0.0, 2.005, 0.0], [0.0, 6.015, 0.0], [-4.01, 2.005, 0.0], [-4.01, 6.015, 0.0], [-2.005, 6.015, 1.418], [-2.005, 10.024, 1.418], [-6.015, 6.015, 1.418], [2.005, 6.015, 1.418], [-2.005, 2.005, 1.418], [-2.005, 8.019, 2.835], [-6.015, 4.01, 2.835], [2.005, 4.01, 2.835], [2.005, 8.019, 2.835], [-2.005, 4.01, 2.835], [0.0, 4.01, 4.253], [0.0, 8.019, 4.253], [-4.01, 4.01, 4.253], [-4.01, 8.019, 4.253], [0.0, 0.0, 4.253], [0.004, 6.008, 5.665], [-4.003, 2.006, 5.667], [-4.025, 6.018, 5.664], [-4.007, 10.023, 5.672], [-0.017, 2.0, 5.674], [2.007, 6.005, 7.09], [-6.032, 6.012, 7.086], [-2.016, 1.998, 7.111], [-2.012, 6.002, 7.062], [-1.995, 10.022, 7.082], [1.968, 3.998, 8.501], [2.022, 7.999, 8.516], [-6.002, 4.008, 8.506], [-2.091, 4.023, 8.501], [-1.965, 8.004, 8.464], [-3.976, 7.975, 9.828], [0.017, 8.004, 9.93], [-0.095, 4.03, 9.876], [-7.972, 4.004, 9.915], [-4.08, 3.986, 10.006], [-4.016, 1.932, 11.476], [-3.994, 9.954, 11.322], [-0.037, 2.041, 11.377], [-3.967, 6.055, 11.437], [-0.044, 6.02, 11.503], [-2.066, 8.166, 12.808], [-2.178, 3.936, 12.798], [2.221, 7.958, 12.751], [-6.065, 7.928, 12.488], [-7.747, 2.142, 14.963], [-1.476, 1.879, 15.084], [-4.897, 6.945, 15.401], [1.328, 5.806, 15.228], [0.067, 8.536, 15.287], [-2.159, 6.012, 15.593], [-6.884, 4.753, 15.965], [-3.952, 3.685, 15.631], [2.384, 7.984, 17.647], [-1.82, 9.825, 17.74], [-0.247, 3.694, 17.127], [-4.852, 5.455, 18.62], [3.045, 4.8, 17.71], [-0.665, 6.822, 17.973], [2.518, 6.722, 21.684], [-2.8, 7.535, 19.932], [1.042, 4.794, 20.059], [-2.89, 2.735, 18.92], [-7.301, 3.841, 20.101], [-1.885, 4.791, 20.728], [6.696, 7.585, 22.303], [1.311, 9.607, 21.588], [3.248, 3.732, 22.121], [1.39, 4.767, 24.515], [4.435, 5.851, 24.58], [0.692, 7.896, 24.394], [2.666, 1.682, 24.729], [-1.601, 3.645, 24.048]]}}], "notes_on_the_results": {"notes": ["in cell 1 the two interfaces together are rich in the semiconductor's anions, as the search could choose among a face's endings and add atoms; a real contact with fewer to draw on could have another barrier", "in its cell the two crystals have mixed, so the interface isn't abrupt: the barrier there is that of the mixed layer found, and not of the contact's own crystal and face, and the interface energy includes the heat of that reaction, as far as this thin cell and short search let it go", "the search could add or remove atoms at the chemical potentials given, as if from a reservoir, and the interface energy includes what that gained; had the two crystals been their only source, with pure elements left over, the same cells would give 1.21 J/m², or less if those elements reacted in turn", "the calculated gap is 0.2 to 0.4 eV narrower than the measured one"]}, "run_times": ["structure search with the learned potential PET-MAD (133 atoms): 641 s on 16 vCPUs (AMD EPYC).", "r²SCAN relaxation in our DFT code (133 atoms): 436 s on 16 vCPUs (AMD EPYC).", "r²SCAN single point in our DFT code (133 atoms): 554 s on 60 vCPUs (Intel Xeon)."]}